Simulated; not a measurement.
{"formula": "Y0.5La0.5OF", "space_group": "P4/nmm", "property": "random alloy", "of": {"alloy": "Y1-xLaxOF", "x": 0.5}, "method": {"name": "r²SCAN on a special quasirandom cell of 126 atoms, at 0 K and without the entropy of mixing; the gap is HSE06's without spin–orbit coupling, self-consistent on one k-point, plus what a dense mesh adds in the end members, and with degenerate band edges averaged", "program": "The DFT code, and icet 4.0 for the arrangement"}, "notes": ["The distances are means over each shared site's 8 nearest atoms.", "Coordinates of k are in the reciprocal axes of the conventional cell."], "structure": {"origin_choice": 2, "cell": {"a": 3.961, "c": 5.647}, "sites": [[{"Y": 0.5, "La": 0.5}, "2c", 0.25, 0.25, 0.2129], ["O", "2a", 0.75, 0.25, 0], ["F", "2b", 0.75, 0.25, 0.5]], "relaxed_in": "r²SCAN", "starting_structure": "one between the relaxed YOF and LaOF, both begun in the structure of YOF, which is a calculated one from the Materials Project"}, "values": {"band_gap_eV": 6.27, "band_gap_with_spin_orbit_eV": 6.27, "gap_type": null, "bowing_at_this_x_eV": null, "end_members_gaps_in_this_structure_eV": {"YOF": 6.64, "LaOF": 6.37}, "mixing_energy_meV_per_atom": 21.9, "interaction_parameter_eV_per_shared_site": 0.262, "formation_energy_eV_per_atom": -4.154, "density_g_per_cm3": 5.58, "volume_Å3_per_atom": 14.76, "volume_above_vegards_law_percent": 0.4, "mean_nearest_neighbour_distances_Å": {"Y–O": 2.26, "Y–F": 2.53, "La–O": 2.37, "La–F": 2.6}}, "ground_state": {"method": "r²SCAN", "program": "dft", "energy_above_hull_meV_per_atom": 30}, "notes_on_the_results": {"notes": ["The valence top has only 47% of its weight near k = (0.24, 0.24, 0.48) and the conduction bottom has only 45% of its weight at M, unlike an end member's, so the gap counts as neither direct nor indirect. It may be narrower in a larger cell.", "The bowing has no value, since a band edge is unlike the end members'. Taken as they stand, the gaps would give 1.31 eV.", "That figure is of the gap from near k = (0.24, 0.24, 0.48) to M, which is 6.82 eV in YOF and 6.37 in LaOF.", "Among measured and predicted phases the hull is of LaOF (P4/nmm) and YOF (R-3m), and lies 8 meV per atom below the end members in this structure, from which the mixing energy is taken.", "The structure is the supercell's average, in YOF's symmetry, and the atoms lie up to 0.39 Å from its sites. A learned potential took the relaxation's first steps, and DFT finished it.", "The formation energy is relative to hcp Y (ferromagnetic in r²SCAN, unlike the real metal; the moments lower that metal by about 40 meV per Y atom), double hcp La, O₂ molecules and F₂ molecules."], "on_the_method": {"known_error": "In our tests on 19 crystals other than halides to which it gave over 6 eV, HSE06 missed the measured gap, mostly an edge of absorption, by 0.65 eV on average, and was usually too narrow."}}, "run_times": {"this_property": ["r²SCAN single point, 2 runs (6 atoms): 3 s (490 k-points) and 4 s (108 k-points, spin-polarised) on 4 vCPUs (AMD EPYC 9R45).", "r²SCAN relaxation (6 atoms, 108 k-points, 6 steps): 5 s on 4 vCPUs (Intel Xeon 6975P-C).", "r²SCAN single point with band energies, 2 runs (6 atoms, 108 k-points): 3 s (bands at 89 k-points) and 3 s (bands at 21 k-points) on 4 vCPUs (AMD EPYC 9R45).", "The learned potential PET-MAD, first guess at the structure, which DFT may not use (6 atoms): 18 s on 4 vCPUs (AMD EPYC).", "r²SCAN single point, 4 runs (6 atoms): from 8 s (392 k-points) to 12 s (96 k-points, spin-polarised) on 4 vCPUs (Intel Xeon), summing to 39 s.", "r²SCAN relaxation (6 atoms, 96 k-points, 5 steps): 7 s on 4 vCPUs (Intel Xeon).", "r²SCAN relaxation (126 atoms, 2×2×2 k-mesh, 7 steps): 3.5 min on 16 vCPUs (Intel Xeon).", "r²SCAN single point with band energies, 5 runs (6 atoms): from 6 s (96 k-points, bands at 80 k-points) to 8 s (96 k-points, bands at 22 k-points) on 4 vCPUs (Intel Xeon), summing to 34 s.", "r²SCAN single point with band energies (126 atoms, 1 k-point, bands at 15 k-points): 2.7 min on 16 vCPUs (Intel Xeon).", "The learned potential PET-MAD, relaxations of the shaken end members, with the choice of their supercell (126 atoms): 57 s on 4 vCPUs (AMD EPYC).", "HSE06 single point with band energies, 4 runs (6 atoms, bands at 8 k-points): from 9 s (64 k-points) to 24 s (21 k-points) on 16 vCPUs (Intel Xeon), summing to 57 s.", "icet and the learned potential PET-MAD, search for a special quasirandom structure, and its relaxation to start DFT from (126 atoms): 1.7 min on 4 vCPUs (AMD EPYC).", "r²SCAN+SOC single point with band energies, 2 runs (6 atoms, 21 k-points, bands at 8 k-points): 11 to 13 s each on 4 vCPUs (Intel Xeon).", "HSE06 single point with unfolded bands (126 atoms, 1 k-point, bands at 8 k-points): 1.7 h on 16 vCPUs (Intel Xeon).", "Together these used 30 vCPU-hours.", "Its runs, timed or not, include those on its pure end members."]}}